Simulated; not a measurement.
{"compound": "Co(hfac)2(H2O)2", "formula": "C10H6CoF12O6", "g_per_mol": 509.1, "ligands_with_charges_guessed_from_their_bond_lengths": {"hfac": "FC(F)(F)C(=O)C=C([O-])C(F)(F)F, bound by 2 O", "H2O": "O, bound by 1 O"}, "crystal": "The start is a measured structure (at 173 K, Marina A. Petrukhina et al., 2005, doi:10.1021/ic040102g; COD 4308323). As it's used here, it's in C2/c and is made of molecules, with 2 C10H6CoF12O6 in a primitive cell.", "method": "Plane-wave PAW DFT in VASP 6.6.1, at 520 eV, without spin–orbit coupling. rev-vdW-DF2 relaxed the crystal, with its cell and in its starting symmetry unless a mode at Γ proved clearly unstable, and the free molecule. r²SCAN-D4, r²SCAN+rVV10 and, in all but the dearest crystals, PBE0-D4 are single points on those structures. The compound is taken to stay this crystal and to evaporate whole: melting, other crystal forms, the loss of a ligand and decomposition weren't calculated, so a value doesn't show that it can be sublimed. Each molecule is in a cube that keeps it over 9 Å from its images, with a dipole correction. The crystal's k-mesh is 2×2×2 for its energies, in a primitive cell of 8.0×9.5×11.2 Å. PBE0's exact exchange is cut off at 7 Å in both phases. No larger or smaller molecule was tried in the vapour. Every method shares rev-vdW-DF2's harmonic vibrations. The crystal has no thermal expansion or disorder, which overstates the entropy of sublimation and the pressure. The gas is ideal, with one conformer and any mirror image. Above its melting point the real pressure is the liquid's, which is lower. The vibrations come from finite differences, of 0.007 Å in the gas and 0.015 Å in the crystal, in a cell of 280 atoms at one k-point, with Phonopy and no dipole–dipole correction. Imaginary modes count as real, and none as under 8 cm⁻¹. By our own approximation, each group that can turn has a weak further spring, so that its entropy tends to a free rotor's and doesn't grow without limit.", "known_errors": ["In a check against measurements, rev-vdW-DF2 met our marks for enthalpies and temperatures, but missed our mark for changes between like compounds. They're mostly halides, carbonyls, cyclopentadienyls and β-diketonates, with no amide or alkoxide. Some vibrations, single points and gases' shapes were redone after its first scores.", "On 69 measured crystals the enthalpy's mean error was 13% in rev-vdW-DF2, 13% in r²SCAN-D4, 19% in r²SCAN+rVV10 and 11% in PBE0-D4, with biases of +8%, +3%, +17% and +3%. Part of that is the measurements', as two of one compound differ by 13% on average, in the 39 that have several. In rev-vdW-DF2 the change between 92 like pairs was off by 14 kJ/mol (81% of its mean size), with the right sign in 40 of the 53 changes of 10 kJ/mol or more.", "On 29, the kelvins at which a measured pressure is reached were off by 8%, 12%, 8% and 12%, in that order of methods, and the pressures by a mean 1.0, 1.6, 1.0 and 1.7 powers of ten. For the 16 metal-organics, hypothetical packings included, log10 of the calculated pressure over the measured one averaged +1.2, +1.9, +0.1 and +2.4, and 9 M(acac)3's entropies of sublimation were 12 to 20% too high, which r²SCAN+rVV10's high enthalpies offset.", "Hypothetical packings were off by 24% in 25 enthalpies and 15% in 6 temperatures, in rev-vdW-DF2. The worst temperature, ZrBr4's, was off by -44%.", "A second DFT program, our DFT code, repeated 44 early crystals' static energies on the same structures. It differed by a mean 1.5% in r²SCAN+rVV10, but was always lower in rev-vdW-DF2: by 4 to 7% for compounds with carbon, and by up to 18% for halides.", "In small crystals, 680 eV (six tested) or finer grids (five) moved the static energies by 0.6% at most. Another 3 Å on the least vacuum and the mesh's least repeat (eleven) moved them by up to 0.3%, or 2% in SbI3. A larger cell for the vibrations moved six crystals' entropies by up to 1.6%, and their lowest optical modes by up to 7%, but in 39 whose first cell had forces of over 0.04 eV/Å it moved the entropy by up to 6%, and in 17 of those a low mode by 10 to 58%. ", "For a random 30 early molecules of over 35 atoms, a longer search of the gas's shapes, from another seed, gained at most 0.6 kJ/mol (0.3% of the static energy). "], "spin": {"net_unpaired_electrons": "3", "about": "The lowest that was found in r²SCAN, for the molecule in its starting shape. It's held in both phases, with the crystal's molecules parallel.", "others_in_kJ_per_mol_above_it": {"1": 53, "5": 236}}, "sublimation": [{"change": "Co(hfac)2(H2O)2, crystal → Co(hfac)2(H2O)2, gas", "static_energy_kJ_per_mol": {"rev-vdW-DF2": 164.9, "r²SCAN-D4": 176.7, "r²SCAN+rVV10": 203.1, "PBE0-D4": 160.8, "range": "42.3 kJ/mol, 24% of their mean size"}, "enthalpy_at_298_K_kJ_per_mol": {"rev-vdW-DF2": 159.2, "r²SCAN-D4": 171.0, "r²SCAN+rVV10": 197.4, "PBE0-D4": 155.1, "range": "42.3 kJ/mol, 25% of their mean size"}, "entropy_at_298_K_and_1_bar_J_per_mol_K": 303, "zero_point_change_kJ_per_mol": -6.4}], "vapour_pressure_over_the_crystal": {"°C": [25, 125, 175, 225], "log10_Pa": {"r²SCAN-D4": [-9.1, -1.6, 0.8, 2.8], "r²SCAN+rVV10": [-13.8, -5.1, 0.0], "PBE0-D4": [-6.4, 0.4, 2.7, 4.5]}, "K_at_which_it_is_133_Pa_(1_Torr)": {"rev-vdW-DF2": 446, "r²SCAN-D4": 480, "r²SCAN+rVV10": 556, "PBE0-D4": 434, "range": "122 K, 25% of their mean size"}}, "parts_of_the_first_static_energy_kJ_per_mol": {"parting_the_rigid_molecules_in_rev-vdW-DF2": 203.7, "their_relaxing_in_the_gas_in_rev-vdW-DF2": -38.8, "the_D4_term_of_r²SCAN-D4": 64.6, "the_D4_term_of_PBE0-D4": 108.1}, "in_rev-vdW-DF2": {"mean_bonds_Å": {"measured": {"Co–O": 2.069}, "relaxed_crystal": {"Co–O": 2.051}, "gas": {"Co–O": 2.053}}, "crystal": {"density_g_per_cm3": 2.115, "short_contacts_between_molecules_Å": {"O···H": 1.76, "F···H": 2.32, "C···H": 2.69, "Co···O": 3.66}, "lowest_optical_modes_at_Γ_cm-1": "52i 13 29 32 35 37 40 40 43 43 49 50", "space_group": "C2/c", "hall_symbol": "-C 2yc", "cell_Å_and_degrees": [20.975, 8.022, 9.526, 90.0, 94.067, 90.0], "fractional_sites": "Co 0.0000 0.0783 0.7500; F 0.0853 0.5664 0.9906; F 0.0876 0.3616 0.1440; F 0.1760 0.4416 0.0526; F 0.2501 0.1433 0.6762; F 0.1990 0.9080 0.6327; F 0.1848 0.1186 0.4863; O 0.0386 0.2513 0.8877; O 0.0830 0.0763 0.6523; O 0.4651 0.3851 0.6197; C 0.1469 0.2379 0.8218; C 0.0972 0.2911 0.9025; C 0.1363 0.1348 0.7050; C 0.1125 0.4157 0.0233; C 0.1936 0.0781 0.6252; H 0.1954 0.2794 0.8510; H 0.4968 0.3009 0.5978; H 0.4417 0.4100 0.5279"}, "gas": {"Co(hfac)2(H2O)2": {"search": "The learned potential OrbMol-v2 relaxed 24 shaken starts, with any groups turned, and no other isomer tried. DFT relaxed the shape that it has in the crystal's start, and the potential's lowest. The second ended lower, by 0.5 kJ/mol.", "ligand_atoms_at_bonding_distance": "Co has 6 O", "dipole_D_in_r²SCAN": 3.82, "symmetry_within_0.3_Å": {"symmetry_number": 2, "is_chiral": true}, "lowest_modes_cm-1": "8 11 15 17 17 19 22 37 67 80 91 93", "structure_Å": "Co 1.359 -0.352 -0.259; F -2.349 2.248 -0.582; F -1.399 2.857 -2.469; F -3.083 1.445 -2.489; F -0.486 -4.022 -2.171; F -1.919 -2.967 -3.457; F 0.197 -3.087 -4.040; F 2.072 3.628 1.785; F 3.069 2.360 3.277; F 1.060 3.154 3.677; F -2.729 -0.952 1.592; F -1.585 -2.120 3.063; F -2.278 -0.097 3.565; O 0.097 0.991 -1.013; O 0.818 -1.670 -1.637; O 2.013 0.946 1.087; O -0.004 -1.033 1.024; O 2.768 -1.933 0.271; O 3.044 0.468 -1.386; C -1.227 -0.580 -2.256; C 0.079 0.859 2.501; C -0.945 0.660 -1.668; C -0.317 -1.644 -2.219; C 1.285 1.393 2.034; C -0.468 -0.318 1.972; C -1.961 1.806 -1.809; C -0.647 -2.939 -2.977; C 1.865 2.646 2.706; C -1.777 -0.868 2.562; H -2.164 -0.709 -2.790; H -0.434 1.355 3.321; H 2.635 -2.554 -0.475; H 2.455 -2.408 1.064; H 3.444 1.039 -0.699; H 2.722 1.079 -2.077"}}}, "doubts": ["Some of these results are doubtful; see the notes after them."], "notes_on_the_results": {"doubts": ["The crystal has an imaginary mode, of 54i cm⁻¹, so the entropy is less sure, and a lower structure may lie near.", "Free Co(hfac)2(H2O)2 has 2 modes under 15 cm⁻¹ in size. Unless it's only a group's turning, such a mode swings too far in the harmonic model, and each may overstate the pressure two to four times."]}, "run_times": ["r²SCAN single point on a molecule, to choose its spin, in VASP, 3 runs (35 atoms): 152 to 300 s each on 16 vCPUs (AMD EPYC).", "rev-vdW-DF2 relaxation of a crystal and its cell in VASP (70 atoms): 9,709 s on 16 vCPUs (AMD EPYC).", "rev-vdW-DF2 force constants of a crystal by finite differences in VASP, 28 runs (280 atoms): 8,438 to 29,779 s each on 32 vCPUs (AMD EPYC, Intel Xeon).", "single points on a crystal, up to r²SCAN+rVV10, in VASP (70 atoms): 3,396 s on 16 vCPUs (AMD EPYC).", "single points in VASP, with no result as it passed its time limit: 54,004 s on 32 vCPUs (AMD EPYC).", "single points on a crystal, up to PBE0, in VASP (70 atoms): 26,395 s on 60 vCPUs (Intel Xeon).", "rev-vdW-DF2 single point on a molecule in its crystal's shape, in VASP (35 atoms): 750 s on 16 vCPUs (AMD EPYC).", "phonons and free energies from the force constants, in Phonopy (70 atoms): 4 s on 4 vCPUs (AMD EPYC).", "a search of a molecule's shapes, with the learned potential OrbMol-v2 (35 atoms): 66 s on 8 vCPUs (AMD EPYC).", "rev-vdW-DF2 relaxation of a molecule in VASP, 2 runs (35 atoms): 2,678 to 4,569 s each on 16 vCPUs (AMD EPYC).", "rev-vdW-DF2 force constants of a molecule by finite differences in VASP, 5 runs (35 atoms): 3,860 to 6,282 s each on 16 vCPUs (AMD EPYC, Intel Xeon).", "single points on a molecule, up to r²SCAN+rVV10, in VASP (35 atoms): 611 s on 16 vCPUs (Intel Xeon).", "single points on a molecule, up to PBE0, in VASP (35 atoms): 532 s on 16 vCPUs (AMD EPYC)."]}